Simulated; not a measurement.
{"formula": "VO(PO4)", "space_group": "Pnma", "property": "Bader charges", "method": {"name": "r²SCAN, with Bader's analysis of the density", "program": "our DFT code", "known_error": "In our tests on over 100 crystals, our DFT code's and VASP's mean charges of an element differed by 0.01 e in the median, and by about 0.3 e at most, in perchlorates, where our DFT code's match a calculation with all the electrons."}, "notes": ["Sites are numbered by element in the order of the structure's list, and are given only where an element's atoms differ by 0.05 e or more.", "A Bader charge is not an oxidation state: in a salt it's usually smaller, and in an alloy it also counts how the atoms share the space.", "Our own script averages the atoms' charges, and gives any maximum of the density on a bond between two like atoms of a non-metal or metalloid to those atoms.", "The remaining notes are on the crystal's structure and ground state.", "In our tests on thirteen oxides of pentavalent V, the gap in r²SCAN was from 13% narrower than the measured one to 30% wider, and more often wider."], "structure": {"cell": {"a": 7.654, "b": 6.151, "c": 7.08}, "sites": [["V", "4c", 0.1735, 0.25, 0.232], ["P", "4c", 0.3803, 0.25, 0.618], ["O", "4c", 0.0485, 0.25, 0.9978], ["O", "4c", 0.2177, 0.25, 0.4875], ["O", "4c", 0.3658, 0.25, 0.1545], ["O", "8d", 0.1258, 0.5503, 0.246]], "relaxed_in": "r²SCAN", "starting_structure": "a measured one from the Crystallography Open Database"}, "values": {"mean_charges_e": {"V": 2.38, "P": 3.9, "O": -1.26}, "charges_of_unlike_sites_e": {"O1": -1.43, "O2": -1.36, "O3": -0.7, "O4": -1.4}, "mean_basin_volumes_Å3": {"V": 6.6, "P": 2.7, "O": 14.8}}, "ground_state": {"method": "r²SCAN", "program": "our DFT code", "energy_above_hull_meV_per_atom": 0, "magnetic_order": "none"}, "run_times": {"this_property": ["Our DFT code, r²SCAN single point with Bader charges (28 atoms, 120 k-points): 21 s on 16 vCPUs (AMD EPYC)."]}}